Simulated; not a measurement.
{"formula": "CaMgGe", "space_group": "Pnma", "property": "band gap", "method": {"name": "HSE06, without phonons or spin–orbit coupling, but for the values that name the coupling", "program": "dft"}, "notes": ["The change that spin–orbit coupling makes to the gap is from HSE06 made self-consistent with it.", "Coordinates of k are in the reciprocal axes of the conventional cell."], "caution": "The crystal's structure or ground state is in some doubt; see the notes after the results.", "values": {"band_gap_eV": 0.3, "gap_type": "indirect", "valence_top_at": "Γ", "conduction_bottom_at": "zone-boundary point k = (0, 0.5, 0.5)", "least_direct_gap_eV": 0.39, "least_direct_gap_at": "Γ", "band_gap_with_spin_orbit_eV": 0.27, "least_direct_gap_with_spin_orbit_eV": 0.37}, "structure": {"cell": {"a": 7.5, "b": 4.439, "c": 8.332}, "sites": [["Ca", "4c", 0.0198, 0.25, 0.1804], ["Mg", "4c", 0.1425, 0.25, 0.5632], ["Ge", "4c", 0.2691, 0.25, 0.8854]], "relaxed_in": "r²SCAN", "starting_structure": "a calculated one from the Materials Project"}, "ground_state": {"method": "r²SCAN", "program": "dft", "energy_above_hull_meV_per_atom": 0, "band_gap_eV": 0.2, "magnetic_order": "none"}, "notes_on_the_results": {"notes": ["The remaining notes are on the crystal's structure and ground state.", "Learned potentials relaxed some other structures of this formula and put them higher, and DFT didn't calculate them, so one may still be lower."], "on_the_method": {"known_error": "In our tests on 27 semiconductors to which it gave under 1 eV, HSE06 missed the measured gap by 0.2 eV on average."}}, "run_times": {"this_property": ["HSE06 single point with band energies, 5 runs (12 atoms): from 55 s (16 k-points, bands at 3 k-points) to 2.1 min (54 k-points, bands at 4 k-points) on 16 vCPUs (AMD EPYC), summing to 6.1 min.", "r²SCAN+SOC single point with band energies (12 atoms, 54 k-points, with a search for the band edges): 7.0 min on 16 vCPUs (AMD EPYC).", "HSE06+SOC single point (12 atoms, 16 k-points): 8.5 min on 16 vCPUs (AMD EPYC).", "HSE06+SOC single point with band energies (12 atoms, 16 k-points, bands at 4 k-points): 6.8 min on 16 vCPUs (AMD EPYC).", "Together these used 7.6 vCPU-hours."]}}